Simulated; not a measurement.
{"formula": "CoC6O2N6H8", "space_group": "C2/m", "property": "dielectric response", "method": {"name": "r²SCAN+rVV10 finite displacements for the vibrations and the Born charges, by forces and Berry phases, and HSE06 perturbation theory for the electronic permittivity, at 0 K, in its magnetic order", "program": "dft", "known_error": "In our tests of this method on magnetic insulators in which HSE06 gave a value, most of them with a U, the electronic permittivity was typically 5% from the measured one (12 crystals, whose mean errors reached 10%), and the static one typically 7% (15, many measured at room temperature, whose mean errors reached 21%), but no tested crystal was molecular or hydrogen-bonded or was made of layers or chains."}, "notes": ["Perturbation theory here doesn't take r²SCAN with spin, so the electronic permittivity is HSE06's, on the same structure.", "Harmonic stretches of bonds to H lie several per cent above the real ones.", "Any group that turns in the real crystal, and would add to the static permittivity, is held here in one orientation.", "The indices and the reflectance, at normal incidence, hold well below the gap and above the vibrations, and the polarisability is by Clausius and Mossotti's relation. A single permittivity is a mean over directions, and the single index and the reflectance follow from the mean electronic permittivity. The principal indices are listed lowest first, and the birefringence is their spread.", "Tensors have x along a and y in the plane of a and b, and a Born tensor is that of the atom at its site's listed position, with a row for each direction of the field. An element's sites are numbered in the structure's order.", "The listed frequencies are harmonic, at Γ and transverse, with each degenerate set given once, and a negative one is imaginary. Stability away from Γ wasn't calculated.", "The remaining notes are on the crystal's structure and ground state.", "Without a U, the gap in r²SCAN+rVV10 of a compound with moments on an open d shell can be several times too narrow.", "r²SCAN+rVV10 can choose the wrong magnetic order, or give one to a crystal that really has none."], "caution": "Some of these results are doubtful; see the notes after them.", "values": {"static_permittivity": 3.92, "electronic_permittivity": 2.63, "ionic_permittivity": 1.29, "refractive_index": 1.62, "principal_refractive_indices": [1.48, 1.559, 1.811], "birefringence": 0.331, "reflectance_below_the_gap": 0.056, "electronic_polarisability_Å3_per_formula_unit": 20.1, "static_permittivity_tensor": [[2.87, 0, 0.16], [0, 5.61, 0], [0.16, 0, 3.28]], "electronic_permittivity_tensor": [[2.19, 0, 0], [0, 3.28, 0], [0, 0, 2.43]], "born_charges_e": [{"site": "Co", "mean": 2.18, "tensor": [[2.47, 0, 0.21], [0, 2.58, 0], [0.16, 0, 1.51]]}, {"site": "C1", "mean": 0.48, "tensor": [[0.66, 0, -0.55], [0, 0.22, 0], [-0.47, 0, 0.55]]}, {"site": "C2", "mean": 1.15, "tensor": [[0.34, 0.17, 0.03], [0.24, 2.62, 1.13], [0.02, 0.85, 0.5]]}, {"site": "O", "mean": -1.19, "tensor": [[-1.36, 0, 0.18], [0, -0.78, 0], [0.1, 0, -1.42]]}, {"site": "N1", "mean": -1.63, "tensor": [[-0.34, 0, -0.14], [0, -3.3, 0], [-0.14, 0, -1.24]]}, {"site": "N2", "mean": -0.9, "tensor": [[-0.53, -0.06, -0.01], [-0.08, -1.57, -0.48], [0, -0.29, -0.59]]}, {"site": "H1", "mean": 0.08, "tensor": [[0.06, 0, -0.01], [0, 0.2, 0], [-0.06, 0, -0.01]]}, {"site": "H2", "mean": 0.68, "tensor": [[0.24, 0, 0.29], [0, 0.34, 0], [0.32, 0, 1.44]]}, {"site": "H3", "mean": -0.01, "tensor": [[-0.05, -0.12, 0.04], [-0.09, -0.04, -0.06], [0.07, -0.01, 0.05]]}], "infrared_active_frequencies_cm-1": [76, 82, 110, 130, 136, 155, 203, 223, 247, 253, 269, 277, 399, 494, 517, 530, 681, 763, 978, 1040, 1133, 1187, 1375, 1412, 1462, 1489, 1504, 2266, 2305, 2998, 3073, 3135, 3308], "permittivity_that_each_adds": [0.24, 0.04, 0.14, 0.05, 0.01, 0.02, 0.1, 0.2, 0.13, 0.02, 0.03, 0.04, 0.03, 0.0, 0.03, 0.0, 0.01, 0.03, 0.01, 0.02, 0.0, 0.0, 0.02, 0.01, 0.0, 0.0, 0.0, 0.06, 0.01, 0.0, 0.0, 0.0, 0.03], "other_optical_frequencies_cm-1": [-22, 80, 89, 121, 132, 143, 164, 182, 186, 194, 227, 279, 371, 490, 522, 528, 686, 763, 979, 1034, 1132, 1189, 1373, 1416, 1467, 1482, 1513, 2243, 2308, 2999, 3073, 3134, 3311], "highest_polar_longitudinal_frequency_cm-1": 3367}, "structure": {"cell": {"a": 11.84, "b": 7.31, "c": 6.358, "beta": 120}, "sites": [["Co", "2a", 0, 0, 0], ["C", "4i", 0.23, 0, 0.8824], ["C", "8j", 0.0838, 0.3456, 0.3516], ["O", "4i", 0.1853, 0, 0.0535], ["N", "4i", 0.3763, 0, 0.5326], ["N", "8j", 0.0533, 0.2012, 0.2634], ["H", "4i", 0.1444, 0, 0.7016], ["H", "4i", 0.2581, 0, 0.222], ["H", "8j", 0.2119, 0.3774, 0.0946]], "relaxed_in": "r²SCAN+rVV10", "starting_structure": "a measured one from the Crystallography Open Database"}, "ground_state": {"method": "r²SCAN+rVV10", "program": "dft", "energy_above_hull_meV_per_atom": 290, "magnetic_order": "ferromagnetic", "kind_of_order_is_decided_in_this_method": false}, "notes_on_the_results": {"notes": ["Of the 1.29 that the ions add to the mean permittivity, 0.24 comes from the vibration at 76 cm⁻¹ (kinetic energy 48% H and 44% C), 0.20 from that at 223 cm⁻¹ (47% Co, 35% N and 13% C) and 0.14 from that at 110 cm⁻¹ (65% O, 15% N and 12% C).", "The lowest optical vibration's kinetic energy is 51% O and 33% N, and the highest one's 93% H.", "The lowest frequency is too near zero to tell whether the crystal would distort, since for such a vibration a real one under 49 cm⁻¹ can't be told from an imaginary one.", "By site, the lowest vibration's kinetic energy is 51% O and 33% N2.", "Where the gap without exact exchange is narrow or closed, as it is here, HSE06's electronic permittivity can be far off.", "The structure's symmetry forbids piezoelectricity.", "For comparison, the crystal was relaxed again and calculated wholly in PBEsol, with a U of 3.32 eV on Co, without dispersion forces. Its volume there is 7.5% larger. Its gap on the k-mesh is then 2.61 eV. That gives a mean electronic permittivity of 2.72 and no firm static one, with the lowest vibration at 17 cm⁻¹. That relaxation, and any run in PBEsol with phonons or Berry phases, count in this record's times, but not in its values.", "The remaining notes are on the crystal's structure and ground state.", "Its volume ends 6% smaller than in the measured structure from which it began. The calculation leaves out thermal and zero-point expansion.", "The magnetic order is undecided, since the lowest states are too close to rank with confidence.", "The gap depends on the order: in r²SCAN+rVV10 and on the same k-points, another state, with opposed spins and no net moment, has a gap that is 0.27 eV wider."]}, "run_times": {"this_property": ["r²SCAN+rVV10 finite-difference Γ-point phonons with their ground state (23 atoms, 72 k-points, spin-polarised): 10 min on 16 vCPUs (Intel Xeon).", "r²SCAN+rVV10 single point with Berry-phase polarisation, 41 runs (23 atoms, 5×5×5 k-mesh, spin-polarised): 8 to 54 s each on 16 vCPUs, summing to 21 min.", "HSE06 single point (23 atoms, 24 k-points, spin-polarised): 29 s on 16 vCPUs (Intel Xeon).", "HSE06 DFPT permittivity and Born charges with their ground state (23 atoms, 24 k-points, further k-points of its own for the field's response, spin-polarised): 3.8 min on 32 vCPUs (Intel Xeon).", "PBEsol+U single point, 4 runs (23 atoms, spin-polarised): from 9 s (24 k-points, light settings) to 15 s (48 k-points) on 4 vCPUs (Intel Xeon), summing to 48 s.", "PBEsol+U search for the lowest filling of the orbitals, 2 runs (23 atoms, 12 k-points, spin-polarised, light settings): 9 to 19 s each on 4 vCPUs (Intel Xeon).", "PBEsol+U relaxation, 3 runs (23 atoms, spin-polarised): from 8 s (45 k-points, 2 steps) to 25 s (48 k-points, 12 steps) on 16 vCPUs (AMD EPYC), summing to 52 s.", "PBEsol+U single point with band energies, 3 runs (23 atoms, 144 k-points, spin-polarised): from 10 s (bands at 27 k-points) to 17 s (bands at 100 k-points) on 16 vCPUs (AMD EPYC), summing to 39 s.", "PBEsol+U DFPT Γ-point phonons, permittivity and Born charges with their ground state (23 atoms, 60 k-points, spin-polarised): 14 min on 16 vCPUs (Intel Xeon).", "Together these used 15 vCPU-hours."]}}